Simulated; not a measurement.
{"film": "amorphous In–Ga–Zn oxide (In:Ga:Zn = 1:3:2)", "defect": "one added F", "series": "Added F atoms in amorphous In–Ga–Zn oxide (In:Ga:Zn = 1:3:2), from site to site", "method": "Plane-wave PAW DFT in our DFT code, at the one k-point (¼, ¼, ¼) and at the film's own fixed lattice. r²SCAN found the structures, with the middle of a smooth cutoff at 330 eV in the searches and then at 540 eV. HSE06, DD-PBE0 and HISS are single points at those structures, at 510 eV. DD-PBE0 has 1/ε∞ = 0.294 of exact exchange, by the film's calculated ε∞, and HISS is a double range-separated hybrid. An even number of electrons was relaxed without spin, and then tested for a lower magnetic state in r²SCAN, but not in the hybrids. \"HSE06, relaxed\" is no single point, but has each structure converged again in HSE06. At each charge DFT relaxed starting structures about the site. Where a first round of those gave a form of the wanted sort, with an even number of electrons, a learned potential proposed more. The lowest form of that sort was taken, which needn't be the lowest in the cell. Where hops were searched, it then settled, step by step, into any lower minimum that it reaches with its charge kept, either over less than 0.2 eV or, if that minimum is no hop away, by a way no higher than its lowest hop. The film wasn't annealed about it. Only the ion F⁻ was searched, between the film's atoms or in the place of an O that it pushes out. The first starts lay within about 3.5 Å of the chosen O, and were followed wherever they relaxed to. A formation energy has the Fermi level at the same method's conduction edge, counts F from ½F₂ at rest, and has Kumagai and Oba's correction for a charge's images. The edges are from a 2×2×2 mesh through Γ. Electrons that spread over more than a quarter of the atoms are the band's, and give no value. Atoms' charges and spins, lengths and harmonic wavenumbers are r²SCAN's, the last with all but the defect's own atoms held. A free energy adds the ideal gases, those atoms' modes and an O₂'s spin states, less the chosen O's three modes for each O of the film that those atoms include or replace, and no other change in the film's vibrations or edges. To see whether the glass itself had relaxed, each of r²SCAN's forms was undone and relaxed, which can miss a gain. A form one hop away wasn't, and may include one. It's the end of a hop that was recorded, and others may end lower. In, Ga and Zn count as bonded to O, F or N within 2.65, 2.35 and 2.5 Å, and to Cl within 0.35 more. Two anions are bonded within 2.1 Å, or 2.3 with Cl. A metal's count of O leaves out an added O₂. Its bond to O is broken or made if it passes that length by 0.15 Å on both sides. Coordinates are in Å from the middle of the defect's anions, or from the O that has most of a lone hole, as are a form's distances to the chosen site and to other forms. The film's change leaves out any atom that is added or taken out, with its bonds.", "film's_making": "The film is modelled by 8 cubic, periodic and stoichiometric cells of 168 atoms, with no surface and no hydrogen of their own. A learned potential cooled each from a melt, at 10 K/ps from 1,900 to 700 K, at no pressure. r²SCAN relaxed the cells to zero pressure, though a cube keeps a shear stress of about 1 GPa, and aged them: it put a vacancy (neutral, and +2) or a proton at each O, or a hydride beside each metal atom, relaxed, undid that and relaxed again, and kept any form that was over 0.04 eV lower with no O–O or metal–metal bond. A wider search can still find lower ones. A sputtered or ALD film isn't made so, and its structure may differ.", "known_errors": "At 30 sites of ten such defects in three compositions, r²SCAN's search was repeated with up to twice the starts and other random shakes. Of their 55 forms, 51 kept their energy within 0.05 eV. The other four differed by 0.3 to 0.5 eV (20 to 35% of r²SCAN's mean gap), two each way, so a search can miss a lower form. In cells four times as large, relaxed again in r²SCAN at the lower cutoff and with no new search, 55 formation energies moved by 0.13 eV, and 39 levels by 0.12 (root mean squares; both about 9% of that gap). Those of charged added O, of two holes and of two trapped electrons moved by up to 0.5. At the same structures, 16 r²SCAN levels differed in VASP by 0.04 eV, and 47 formation energies by 0.08 (root mean squares; 3 and 6% of that gap).", "lab_check": "No energy or level of this defect in an amorphous film was compared with a measurement, so those and their trends with composition are unchecked. In crystals, the enthalpies of making ZnF₂ and GaF₃ from their metals' oxides and F₂, with O₂ given off, were compared with measured ones, at 298 K and with r²SCAN's harmonic modes. HSE06's were 2.5% off (0.05 eV for each F; a root mean square), within our bar of 0.2 eV, r²SCAN's and DD-PBE0's 3%, and HISS's 6%. HSE06's gap of amorphous InGaZnO₄ is 21% under measured ones, and DD-PBE0's and HISS's are 8 to 9% over.", "cell": {"atoms": "In12 Ga36 Zn24 O96", "side_Å": 12.78, "film's_density_g/cm³": 5.48}, "site": "cell 3, site 119, an O that was chosen at random, apart from its cell's others", "cell's_gap_eV": {"r²SCAN": 1.78, "HSE06": 2.94, "DD-PBE0": 4.08, "HISS": 3.87, "HSE06, relaxed": 3.0}, "calculated_static_permittivity_in_the_correction": 11.3, "charges": [{"charge": "−1", "starting_structures": "45", "it_is": "a fluoride ion", "its_anions": [{"atom": "F", "its_metals_(and_how_many_O_each_has)": "Zn at 1.97 Å (3 O), Zn at 2.03 Å (3 O), Zn at 2.15 Å (4 O)", "Bader_charge_e": -0.8}], "from_the_chosen_site_Å": 2.56, "film's_change": {"furthest_move": "O by 0.99 Å", "move_over_0.5_Å": "1 O and 1 Zn", "bonds_broken": "1 Zn–O", "bonds_made": "2 Ga–O and 1 Zn–O"}, "atoms_within_3.5_Å_xyz": "F 0.00 0.00 0.00; Zn 0.28 1.71 0.94; Zn -0.67 -1.91 0.18; Zn 1.33 -0.71 -1.54; O 2.58 0.22 -0.27; O -0.57 2.52 -0.67; O -0.32 -1.78 2.05; O -2.22 -1.42 -0.88; O -0.19 -0.28 -2.78; O 0.62 -2.57 -1.13; O -2.81 0.70 0.66; Zn -2.32 1.78 -0.93; O -0.69 1.50 2.61; In -1.80 -0.27 2.64; Ga -2.00 -0.62 -2.55; Ga 3.04 -0.86 1.09; O 1.97 2.44 1.42", "its_own_atoms'_wavenumbers_cm⁻¹": [434, 269, 207], "formation_energy_eV": {"r²SCAN": -3.17, "HSE06": -3.13, "DD-PBE0": -3.67, "HISS": -3.74}, "of_which_the_images'_correction_in_r²SCAN_eV": 0.1, "to_add_for_a_free_energy_eV": {"against": "1 bar of F₂", "100 °C": 0.33}}], "notes": ["At charge −1, relaxing in HSE06 led to another structure, with a move of 0.6 Å, so that has no value."], "note_on_the_runs": "A run of rough relaxations has up to four, with the time of all and the steps of the longest.", "run_times": ["rough r²SCAN relaxations of a search, in our DFT code, 13 runs (168 to 169 atoms): 89 to 1,933 s each on 4 vCPUs (AMD EPYC, Intel Xeon).", "relaxations with a learned potential, and not DFT (169 atoms): 6 s on one shared H100.", "r²SCAN relaxation and single point, in our DFT code, 3 runs (168 to 169 atoms): 256 to 455 s each on 8 vCPUs (AMD EPYC, Intel Xeon).", "single points in HSE06, DD-PBE0, HISS, with the search for lower states, in our DFT code (169 atoms): 53 s on one H100.", "HSE06 relaxation and single point, in our DFT code (169 atoms): 24 s on one H100.", "r²SCAN force constants by finite differences, in our DFT code, 2 runs (168 to 169 atoms): 262 to 460 s each on 8 vCPUs (AMD EPYC, Intel Xeon).", "the molecule F₂ in each method, with its modes, in our DFT code (2 atoms): 341 s on 8 vCPUs (Intel Xeon).", "rough r²SCAN relaxations of a search, in our DFT code (168 atoms): 55 s on 8 vCPUs (AMD EPYC).", "single points in HSE06, DD-PBE0, HISS, with the search for lower states, in our DFT code (168 atoms): 39 s on one H200.", "HSE06 relaxation and single point, in our DFT code (168 atoms): 19 s on one H200.", "single points in r²SCAN, HSE06, DD-PBE0, HISS, with the search for lower states, in our DFT code (168 atoms): 130 s on one H200.", "single points in HSE06, with the search for lower states, in our DFT code (168 atoms): 36 s on one H200."]}